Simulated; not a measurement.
{"material": "amorphous SiO₂/largely crystalline HfO₂ with an oxide layer of 50% Ga and 50% Yb", "family": "dipole layers between amorphous silica and largely crystalline hafnia", "design": {"dopant": "Ga", "codopant": "Yb", "share": 50}, "added_cations_1e14_per_cm2": {"Ga": 3.63, "Yb": 3.63}, "method": "Learned potentials made this structure. NEP89 quenched the two films, and PET-MAD relaxed them, and then, with every mass set to 25 u, melted the middle of the stack at 5000 K, held it at 3200 K for 4.5 ps, cooled it to 1400 K in 9 ps and then to 100 K, and relaxed it. r²SCAN in VASP at 420 eV (PAW, Γ point, dipole correction) then relaxed it for up to 12 steps, towards 0.12 eV/Å. Atoms tagged 0 stayed where the potentials put them, and those tagged 2 moved as one body. A threshold shift is the vacuum step of a blank, which is the same stack with a layer of HfO₂, less this stack's. The learned potential is poor for open 4f shells, so it melted Lu in place of Yb, and only the DFT relaxation tells the two apart. There Yb is trivalent, with its 4f electrons held in the core, so their levels are left out of the gap. Our DFT code has no PAW file of Eu, Gd or Yb with 4f in the core, so VASP calculated these cells. The undoped ones are our DFT code's.", "check_against_measurements": "This method missed its check: for six elements, differences between mean shifts were 0.32 V off, where 0.25 was allowed and predicting no change gives 0.44. That supports a large change's direction, and not its size. The other quantities are unchecked. No measured shift was compared for Ga. No measured shift was compared for Yb.", "limits": "There is no silicon channel, gate metal or fixed charge, and the layer was put at the interface by hand. The potentials have no explicit long-range electrostatics. PET-MAD's energies favour large dipoles more than r²SCAN's do, so it probably exaggerates differences between layers. The slab's free faces can set its gap. The melt's height is fixed by an assumed volume for each oxide, which the added thickness mostly repeats.", "note": "This is one small glass. Its step scatters from glass to glass by 0.6 to 1.2 V, depending on the layer, so only the mean of many is a prediction. A state's shares are of its weight inside VASP's PAW spheres, and another division would give other shares.", "zero_of_the_shifts": "The blank only adds HfO₂ to HfO₂, which should shift nothing, yet its vacuum step lies 0.26 ± 0.05 V from that of the stack with no layer, for an unknown cause. So the zero of these shifts is unsure by about that much, and those from the blank were mostly more negative than the measured ones.", "threshold_shift_of_all_cells_V": {"mean": 0.029, "standard_error": 0.077, "cells": 128, "mean_from_the_stack_with_no_layer": 0.294}, "r2SCAN": {"vacuum_step_hafnia_less_silica_eV": -2.744, "slab_gap_eV": 3.057, "highest_filled_state_shares": {"Si": 0.01, "O": 0.94, "Hf": 0.0, "Ga": 0.0, "Yb": 0.05}, "lowest_empty_state_shares": {"Si": 0.0, "O": 0.15, "Hf": 0.85, "Ga": 0.0, "Yb": 0.0}, "threshold_shift_V": 1.351, "largest_force_left_eV_per_angstrom": 0.26, "dopants": {"Ga": {"effective_coordination_number": 3.75, "oxygen_bond_angstrom": 1.851, "share_of_its_oxygens_on_Si": 0.31, "share_of_its_oxygens_on_Hf": 0.56}, "Yb": {"effective_coordination_number": 4.73, "oxygen_bond_angstrom": 2.18, "share_of_its_oxygens_on_Si": 0.59, "share_of_its_oxygens_on_Hf": 0.29}}, "Si_O_Si_bridges": 42, "oxygens_on_one_Si": 12, "O_O_bonds": 0}, "structure_from_the_learned_potentials": {"cell_angstrom": [10.5, 10.5, 29.0], "elements": "Si O O O O O O O O O Si Si O Si O O O O O Si O O Si Si Si O O Si O O O O O Si Si Si Si O O O Si O Si O O Si O Si O O O O O O O Si Si O O Si O Si Si O O Si O O O O O Si Hf Hf O Hf Hf O O O Hf O Hf O O O O O O O O O O O Hf Hf O O O O O O O O O O O Hf O O O Hf O Hf Hf O Hf O O Hf O Hf Hf O O Hf O O Hf O O Hf Hf O Hf O O O Hf O Hf O O Hf Ga O O O O Ga O Yb O O O Yb Yb O Ga Yb O Ga O O", "tags": "01001000000011111010000110011010001111010101011010101011001001100001111011121212221222222221112211222112122112121211121212221112211121211112122111111111111111111111", "positions_angstrom": [[1.001, 0.464, 6.309], [0.802, 9.081, 10.04], [0.733, 9.462, 5.683], [10.414, 1.648, 5.968], [2.777, 8.731, 11.971], [9.079, 9.995, 8.646], [3.467, 5.588, 7.522], [7.79, 6.24, 5.321], [2.524, 7.428, 5.696], [0.857, 7.606, 7.634], [3.625, 1.691, 6.773], [9.263, 5.832, 5.904], [0.159, 1.051, 10.153], [4.744, 6.899, 15.784], [7.587, 0.774, 12.263], [8.251, 4.222, 17.832], [6.8, 5.869, 12.301], [1.061, 4.887, 7.871], [9.897, 2.064, 12.272], [0.24, 6.236, 8.264], [2.949, 3.075, 7.26], [9.174, 3.035, 8.001], [0.988, 7.881, 6.032], [7.875, 4.912, 11.53], [2.94, 4.647, 11.268], [4.939, 6.402, 5.373], [7.831, 2.153, 5.943], [0.603, 1.12, 11.702], [0.111, 6.288, 9.85], [4.55, 7.909, 7.453], [4.59, 1.459, 10.523], [6.599, 3.22, 8.001], [0.977, 0.293, 7.915], [2.572, 4.368, 8.134], [8.347, 2.085, 11.704], [0.109, 10.276, 9.167], [0.23, 6.063, 11.441], [7.579, 9.183, 10.582], [10.41, 6.859, 5.311], [8.424, 8.924, 13.138], [3.802, 6.824, 6.488], [8.086, 2.198, 10.106], [9.294, 2.764, 6.377], [7.84, 4.733, 9.907], [5.089, 1.95, 6.105], [7.392, 9.653, 12.125], [2.896, 4.239, 9.709], [7.906, 3.385, 8.978], [1.42, 4.979, 11.736], [3.947, 0.714, 8.006], [3.787, 3.471, 12.052], [9.305, 6.053, 7.528], [0.547, 10.149, 12.389], [6.349, 5.993, 7.483], [4.33, 8.428, 16.07], [3.762, 1.807, 11.883], [7.565, 9.588, 8.977], [6.233, 4.165, 5.546], [0.499, 7.482, 12.136], [6.339, 5.727, 5.876], [6.504, 0.295, 8.751], [4.901, 0.369, 9.276], [1.235, 8.857, 11.631], [2.498, 0.951, 5.861], [7.126, 8.416, 7.958], [6.422, 2.822, 6.414], [9.533, 4.225, 5.652], [9.317, 5.508, 11.996], [5.659, 7.043, 9.722], [4.393, 1.232, 13.281], [4.478, 9.476, 9.84], [5.906, 7.376, 8.188], [1.578, 2.881, 19.305], [8.753, 3.155, 19.524], [1.706, 1.398, 17.749], [8.754, 7.07, 23.26], [5.442, 8.528, 19.516], [1.75, 8.324, 21.676], [3.48, 9.299, 19.771], [1.753, 0.349, 21.87], [3.503, 9.736, 22.159], [5.252, 8.324, 21.678], [6.727, 5.552, 18.257], [0.006, 5.92, 23.683], [3.502, 3.113, 23.63], [8.753, 5.597, 21.874], [0.003, 8.36, 23.632], [5.251, 3.073, 21.674], [6.999, 3.112, 23.63], [7.002, 8.362, 23.635], [3.504, 0.673, 23.684], [3.803, 1.607, 19.106], [3.43, 4.071, 20.035], [8.645, 9.982, 18.053], [3.503, 4.485, 22.159], [0.003, 9.735, 22.162], [2.716, 3.506, 14.985], [5.203, 4.159, 18.098], [0.003, 3.112, 23.628], [7.002, 0.673, 23.689], [1.753, 3.075, 21.674], [7.032, 9.584, 20.14], [0.018, 4.129, 19.994], [3.504, 5.922, 23.686], [4.965, 6.688, 18.901], [8.752, 8.324, 21.678], [5.255, 0.348, 21.87], [10.397, 0.492, 17.47], [1.946, 4.139, 17.79], [5.252, 5.599, 21.871], [8.998, 1.63, 16.652], [7.002, 9.735, 22.164], [10.199, 1.783, 19.14], [1.754, 7.069, 23.258], [5.301, 2.822, 19.582], [8.607, 4.394, 15.028], [7.017, 0.585, 17.284], [8.752, 0.348, 21.875], [6.978, 9.998, 15.509], [5.253, 1.82, 23.258], [10.202, 7.574, 18.456], [8.753, 1.82, 23.259], [5.252, 7.07, 23.26], [7.001, 5.923, 23.684], [6.475, 2.243, 16.254], [3.389, 0.127, 17.742], [6.973, 4.347, 20.058], [0.003, 0.672, 23.684], [1.754, 1.822, 23.257], [2.162, 6.603, 19.244], [0.026, 9.564, 20.085], [1.6, 8.396, 19.493], [7.001, 4.486, 22.159], [7.038, 1.867, 19.046], [0.004, 4.485, 22.158], [5.45, 9.989, 18.084], [7.356, 7.269, 19.08], [4.116, 0.707, 16.029], [8.762, 8.622, 19.54], [1.756, 5.6, 21.867], [0.024, 7.717, 16.506], [3.499, 8.363, 23.629], [8.752, 3.074, 21.675], [3.457, 5.396, 18.483], [5.083, 5.355, 13.009], [6.213, 6.347, 16.408], [2.141, 1.61, 11.793], [5.716, 4.324, 14.322], [5.889, 9.246, 12.622], [2.028, 4.784, 15.928], [1.632, 9.321, 17.651], [4.575, 2.652, 14.964], [5.05, 6.905, 14.166], [0.971, 6.216, 15.818], [8.779, 7.464, 15.576], [7.475, 5.955, 14.545], [4.988, 9.81, 14.53], [3.884, 5.899, 11.73], [8.569, 9.234, 14.903], [4.659, 8.044, 11.232], [7.688, 3.462, 12.252], [8.089, 3.192, 16.172], [10.188, 9.673, 15.801], [3.629, 5.873, 16.434]]}, "structure_after_r2SCAN": {"cell_angstrom": [10.5, 10.5, 29.0], "elements": "Si O O O O O O O O O Si Si O Si O O O O O Si O O Si Si Si O O Si O O O O O Si Si Si Si O O O Si O Si O O Si O Si O O O O O O O Si Si O O Si O Si Si O O Si O O O O O Si Hf Hf O Hf Hf O O O Hf O Hf O O O O O O O O O O O Hf Hf O O O O O O O O O O O Hf O O O Hf O Hf Hf O Hf O O Hf O Hf Hf O O Hf O O Hf O O Hf Hf O Hf O O O Hf O Hf O O Hf Ga O O O O Ga O Yb O O O Yb Yb O Ga Yb O Ga O O", "tags": "01001000000011111010000110011010001111010101011010101011001001100001111011121212221222222221112211222112122112121211121212221112211121211112122111111111111111111111", "positions_angstrom": [[1.001, 0.464, 6.309], [0.919, 9.196, 10.112], [0.733, 9.462, 5.683], [10.414, 1.648, 5.968], [2.812, 8.996, 12.268], [9.079, 9.995, 8.646], [3.467, 5.588, 7.522], [7.79, 6.24, 5.321], [2.524, 7.428, 5.696], [0.857, 7.606, 7.634], [3.625, 1.691, 6.773], [9.263, 5.832, 5.904], [0.023, 1.077, 10.142], [4.432, 7.031, 15.48], [7.611, 0.782, 12.281], [7.839, 4.404, 17.527], [6.685, 5.911, 12.172], [1.061, 4.887, 7.871], [9.855, 2.171, 12.26], [0.24, 6.236, 8.264], [2.949, 3.075, 7.26], [9.174, 3.035, 8.001], [0.988, 7.881, 6.032], [7.839, 4.968, 11.498], [2.796, 4.702, 11.232], [4.939, 6.402, 5.373], [7.831, 2.153, 5.943], [0.527, 1.217, 11.66], [0.113, 6.376, 9.848], [4.55, 7.909, 7.453], [4.591, 1.577, 10.416], [6.599, 3.22, 8.001], [0.977, 0.293, 7.915], [2.572, 4.368, 8.134], [8.302, 2.132, 11.7], [0.108, 10.294, 9.17], [0.175, 6.17, 11.44], [7.563, 9.194, 10.57], [10.41, 6.859, 5.311], [8.151, 8.801, 13.122], [3.802, 6.824, 6.488], [8.028, 2.203, 10.109], [9.294, 2.764, 6.377], [7.865, 4.748, 9.884], [5.089, 1.95, 6.105], [7.276, 9.689, 12.079], [2.818, 4.216, 9.709], [7.906, 3.385, 8.978], [1.292, 5.005, 11.74], [3.947, 0.714, 8.006], [3.704, 3.562, 12.008], [9.305, 6.053, 7.528], [0.512, 10.277, 12.428], [6.349, 5.993, 7.483], [3.913, 8.52, 15.777], [3.676, 1.915, 11.701], [7.565, 9.588, 8.977], [6.233, 4.165, 5.546], [0.592, 7.563, 12.14], [6.339, 5.727, 5.876], [6.504, 0.295, 8.751], [4.904, 0.397, 9.254], [1.278, 8.996, 11.728], [2.498, 0.951, 5.861], [7.126, 8.416, 7.958], [6.422, 2.822, 6.414], [9.533, 4.225, 5.652], [9.23, 5.679, 11.977], [5.647, 7.072, 9.726], [4.232, 1.32, 13.1], [4.409, 9.55, 9.887], [5.906, 7.376, 8.188], [1.142, 3.086, 18.975], [8.328, 3.318, 19.172], [1.316, 1.523, 17.525], [8.343, 7.216, 22.897], [5.044, 8.675, 19.173], [1.34, 8.47, 21.312], [3.084, 9.462, 19.464], [1.343, 0.495, 21.507], [3.092, 9.882, 21.796], [4.842, 8.47, 21.314], [6.335, 5.732, 17.964], [-0.405, 6.066, 23.32], [3.092, 3.259, 23.267], [8.342, 5.743, 21.511], [-0.408, 8.506, 23.269], [4.841, 3.219, 21.311], [6.588, 3.258, 23.266], [6.592, 8.508, 23.272], [3.094, 0.819, 23.321], [3.517, 1.749, 18.713], [3.021, 4.231, 19.683], [8.252, 10.183, 17.738], [3.092, 4.631, 21.796], [-0.408, 9.881, 21.799], [2.37, 3.589, 14.717], [4.825, 4.334, 17.764], [-0.407, 3.258, 23.265], [6.591, 0.819, 23.325], [1.343, 3.221, 21.311], [6.629, 9.736, 19.795], [-0.398, 4.314, 19.659], [3.093, 6.068, 23.323], [4.572, 6.834, 18.569], [8.341, 8.47, 21.314], [4.844, 0.494, 21.507], [9.979, 0.718, 17.154], [1.541, 4.3, 17.45], [4.841, 5.745, 21.508], [8.609, 1.832, 16.324], [6.592, 9.881, 21.801], [9.784, 1.99, 18.817], [1.344, 7.215, 22.894], [4.919, 2.996, 19.23], [8.318, 4.676, 14.823], [6.598, 0.723, 16.974], [8.341, 0.494, 21.512], [6.566, 10.125, 15.285], [4.843, 1.966, 22.894], [9.868, 7.757, 18.195], [8.342, 1.966, 22.896], [4.842, 7.216, 22.897], [6.591, 6.069, 23.321], [6.094, 2.396, 16.002], [3.005, 0.262, 17.418], [6.57, 4.521, 19.734], [-0.407, 0.818, 23.321], [1.343, 1.968, 22.894], [1.818, 6.781, 18.875], [-0.375, 9.746, 19.745], [1.208, 8.546, 19.171], [6.591, 4.632, 21.796], [6.65, 2.038, 18.75], [-0.407, 4.631, 21.795], [5.043, 10.12, 17.766], [6.964, 7.437, 18.786], [3.707, 0.802, 15.706], [8.368, 8.795, 19.186], [1.345, 5.746, 21.504], [-0.183, 7.94, 16.274], [3.088, 8.509, 23.266], [8.341, 3.22, 21.312], [3.078, 5.539, 18.114], [4.968, 5.396, 12.844], [5.898, 6.563, 16.151], [2.066, 1.715, 11.589], [5.47, 4.436, 14.241], [5.728, 9.393, 12.468], [1.661, 4.936, 15.559], [1.299, 9.416, 17.315], [4.261, 2.767, 14.74], [4.864, 7.06, 13.883], [0.676, 6.427, 15.517], [8.487, 7.662, 15.577], [7.291, 6.315, 14.349], [4.378, 9.82, 14.089], [3.714, 5.992, 11.606], [8.194, 9.393, 14.839], [4.588, 8.049, 11.182], [7.641, 3.518, 12.23], [7.676, 3.398, 15.833], [9.87, 9.884, 15.555], [3.324, 5.963, 16.075]]}, "run_times": ["melt and quench of 2 cells with the learned potential PET-MAD, 64 runs (164 atoms): 2,583 to 5,877 s each on 4 vCPUs (AMD EPYC, Intel Xeon).", "r²SCAN relaxation in VASP, 128 runs (164 atoms): 961 to 6,635 s each on 16 vCPUs (AMD EPYC, Intel Xeon).", "HSE06 single point in VASP, 4 runs (164 atoms): 1,147 to 1,885 s each on 16 vCPUs (AMD EPYC, Intel Xeon)."]}